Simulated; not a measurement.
{"formula": "Y3Al5O12", "space_group": "Ia-3d", "property": "a dopant's or impurity's charge states, levels and formation energy", "of": {"defect": "interstitial Fe"}, "series": ["Guests between the atoms in Y3Al5O12 (Ia-3d)", "Fe between the atoms in different crystals"], "results": {"r²SCAN": {"method": {"name": "r²SCAN supercell at one k-point, searched from several starting structures in PBEsol, with more supplied afterwards, corrected for its size, and set against HSE06's band edges, with the energies of the states that are stable or nearly so from a larger supercell of 160 atoms", "program": "VASP 6.6.1 for the supercells and the alignment of the band edges, and our DFT code for the host's permittivities, gap in HSE06 and competing phases, with our own scripts for the search, the relaxations and the size correction", "known_error": "As it's run here, against 10 measured levels of interstitials (all in Si or Ge), this method was 0.08 eV off on average, or 7% of the gap (18% at worst), where guessing mid-gap is 27% off. Any that it didn't find in the gap (2) count as at its edge. That passed our mark. The tests of the method as it's run here weren't blind: the calculation, and our rules for which values count, were refined after results on those cases had been seen, though nothing was fitted to them. Formation energies were checked only for 8 interstitial 3d metals in Si, and were 0.43 eV (16%) from measured ones on average, and mostly too low.", "formation_energies": "They are VASP's, all lowered by 0.11 eV, which is our DFT code's difference from it on single points at a charge of +2, each with its own elements. That is because VASP's PAW files here are lighter. At a charge of +4 the shifted energy still lies about 0.18 eV above our DFT code's."}, "values": {"host_band_gap_in_HSE06_eV": 6.25, "stable_charges": [4, 3, 2, 1, 0, -1], "transition_levels": [{"charges": "+4/+3", "above_valence_band_eV": 0.47, "below_conduction_band_eV": 5.79}, {"charges": "+3/+2", "above_valence_band_eV": 2.16, "below_conduction_band_eV": 4.09}, {"charges": "+2/+1", "above_valence_band_eV": 4.21, "below_conduction_band_eV": 2.04}, {"charges": "+1/0", "above_valence_band_eV": 5.2, "below_conduction_band_eV": 1.05}, {"charges": "0/-1", "above_valence_band_eV": 6.04, "below_conduction_band_eV": 0.21}], "formation_energy_with_fermi_level_at_valence_band_top_eV": {"+5": -4.89, "+4": -5.14, "+3": -4.67, "+2": -2.51, "+1": 1.7, "0": 6.9, "-1": 12.95, "-2": 19.53}, "formation_energy_with_fermi_level_in_mid_gap_eV": 3.74, "growth_for_these_energies": {"favours_the_defect": "most", "chemical_potentials_from_elements_at_0_K_eV": {"Fe": 0.0}, "in_equilibrium_with": ["elemental Fe"]}, "unpaired_electrons": {"+4": null, "+3": 5, "+2": 4, "+1": 3, "0": 2, "-1": 1}, "capture_of_a_carrier": {"charge_before": 3, "captures": "electron", "zero_phonon_line_eV": 4.09, "relaxation_energy_eV": 1.11, "mean_phonon_energy_meV": 74, "huang_rhys_factor": 15.0, "classical_barrier_to_nonradiative_capture_eV": 2.0, "emission_peak_if_radiative_eV": 2.98, "emission_width_at_300_K_eV": 0.71}}, "bader_charges": {"method": "Bader's partition of r²SCAN's density in our DFT code, on VASP's structures and spins, in units of e. They are usually much smaller than formal charges.", "by_the_cell's_charge": {"+4": {"guest": 1.8, "nearest_neighbours": [{"element": "O", "count": 5, "mean_charge": -1.38, "in_the_perfect_crystal": -1.64}]}, "+3": {"guest": 1.71, "nearest_neighbours": [{"element": "O", "count": 4, "mean_charge": -1.49, "in_the_perfect_crystal": -1.64}]}, "+2": {"guest": 1.27, "nearest_neighbours": [{"element": "O", "count": 4, "mean_charge": -1.55, "in_the_perfect_crystal": -1.64}]}, "+1": {"guest": 0.74, "nearest_neighbours": [{"element": "O", "count": 4, "mean_charge": -1.59, "in_the_perfect_crystal": -1.64}]}, "0": {"guest": 0.71, "nearest_neighbours": [{"element": "Y", "count": 3, "mean_charge": 2.0, "in_the_perfect_crystal": 2.25}, {"element": "O", "count": 6, "mean_charge": -1.62, "in_the_perfect_crystal": -1.64}]}, "−1": {"guest": -0.22, "nearest_neighbours": [{"element": "Y", "count": 1, "mean_charge": 1.82, "in_the_perfect_crystal": 2.25}, {"element": "O", "count": 2, "mean_charge": -1.58, "in_the_perfect_crystal": -1.64}]}}}, "second_code": {"method": "Our DFT code repeated the stable states in r²SCAN as single points on VASP's structures and spins, with its own PAW files and its own energies of the elements. It then searched each for a lower electronic state, with the spin free and the atoms held. The structures, the band edges, any change in a larger supercell and any hydrogen-like estimate are taken from the first calculation, so those aren't checked.", "levels_above_valence_band": {"(+4/+3)": {"VASP_eV": 0.47, "dft_eV": 0.58, "difference_as_percent_of_the_gap": 1.9}, "(+3/+2)": {"VASP_eV": 2.16, "dft_eV": 2.22, "difference_as_percent_of_the_gap": 1.0}, "(+2/+1)": {"VASP_eV": 4.21, "dft_eV": 4.24, "difference_as_percent_of_the_gap": 0.4}, "(+1/0)": {"VASP_eV": 5.2, "dft_eV": 5.21, "difference_as_percent_of_the_gap": 0.2}, "(0/−1)": {"VASP_eV": 6.04, "dft_eV": 6.04, "difference_as_percent_of_the_gap": 0.0}}, "formation_energy_from_the_elements_in_mid_gap": {"VASP_eV": 3.85, "dft_eV": 3.74, "difference_as_percent": -2.8}, "search_by_charge": {"+4": "It found no state more than 0.05 eV lower.", "+3": "It found no state more than 0.05 eV lower.", "+2": "It found no state more than 0.05 eV lower.", "+1": "It found no state more than 0.05 eV lower.", "0": "It found no state more than 0.05 eV lower.", "−1": "It found no state more than 0.05 eV lower."}}}, "HSE06": {"method": {"name": "HSE06 supercell at one k-point, with the atoms relaxed from where r²SCAN left them after a search in PBEsol, and also from where the other hybrid did, and from the structures that were supplied afterwards, and corrected for its size, with r²SCAN's changes of energy in a larger supercell of 160 atoms", "program": "Our DFT code, after the semilocal runs in VASP 6.6.1, with our own scripts for the search, the relaxations and the size correction", "known_error": "As it's run here, against 9 measured levels of interstitials (all in Si or Ge), this method was 0.13 eV off on average, or 12% of the gap (28% at worst), where guessing mid-gap is 26% off. Any that it didn't find in the gap (2) count as at its edge. That missed our pass mark, since it lacked over a fifth of the levels. It gave no value for 1 more. The tests of the method as it's run here weren't blind: the calculation, and our rules for which values count, were refined after results on those cases had been seen, though nothing was fitted to them."}, "values": {"host_band_gap_eV": 6.28, "stable_charges": [4, 3, 2, 1, 0, -1], "transition_levels": [{"charges": "+4/+3", "above_valence_band_eV": 0.01, "below_conduction_band_eV": 6.27}, {"charges": "+3/+2", "above_valence_band_eV": 1.92, "below_conduction_band_eV": 4.36}, {"charges": "+2/+1", "above_valence_band_eV": 4.48, "below_conduction_band_eV": 1.81}, {"charges": "+1/0", "above_valence_band_eV": 5.77, "below_conduction_band_eV": 0.52}, {"charges": "0/-1", "above_valence_band_eV": 6.08, "below_conduction_band_eV": 0.2}], "capture_of_a_carrier": {"charge_before": 3, "captures": "electron", "zero_phonon_line_eV": 4.36, "relaxation_energy_eV": 1.19, "mean_phonon_energy_meV": 78, "huang_rhys_factor": 15.3, "classical_barrier_to_nonradiative_capture_eV": 2.11, "emission_peak_if_radiative_eV": 3.17, "emission_width_at_300_K_eV": 0.75}}}, "DD-RSH-CAM": {"method": {"name": "DD-RSH-CAM supercell at one k-point, with the atoms relaxed from where r²SCAN left them after a search in PBEsol, and also from where the other hybrid did, and from the structures that were supplied afterwards, and corrected for its size, with r²SCAN's changes of energy in a larger supercell of 160 atoms", "program": "Our DFT code, after the semilocal runs in VASP 6.6.1, with our own scripts for the search, the relaxations and the size correction", "known_error": "As it's run here, against 9 measured levels of interstitials (all in Si or Ge), this method was 0.23 eV off on average, or 20% of the gap (54% at worst), and mostly too high, where guessing mid-gap is 26% off. Any that it didn't find in the gap (2) count as at its edge. That missed our pass mark, since it lacked over a fifth of the levels. It gave no value for 1 more. The tests of the method as it's run here weren't blind: the calculation, and our rules for which values count, were refined after results on those cases had been seen, though nothing was fitted to them."}, "values": {"host_band_gap_eV": 8.08, "stable_charges": [3, 2, 1, 0, -1], "further_charges_may_be_stable": true, "transition_levels": [{"charges": "+3/+2", "above_valence_band_eV": 3.45, "below_conduction_band_eV": 4.63}, {"charges": "+2/+1", "above_valence_band_eV": 6.65, "below_conduction_band_eV": 1.43}, {"charges": "+1/0", "above_valence_band_eV": 7.34, "below_conduction_band_eV": 0.73}, {"charges": "0/-1", "above_valence_band_eV": 7.73, "below_conduction_band_eV": 0.35}], "capture_of_a_carrier": {"charge_before": 3, "captures": "electron", "zero_phonon_line_eV": 4.63, "relaxation_energy_eV": 1.29, "mean_phonon_energy_meV": 79, "huang_rhys_factor": 16.4, "classical_barrier_to_nonradiative_capture_eV": 2.16, "emission_peak_if_radiative_eV": 3.34, "emission_width_at_300_K_eV": 0.79}}}}, "agreement": "The functionals r²SCAN, HSE06 and DD-RSH-CAM agree that this defect can turn positive (a donor level) or negative (an acceptor level), but not on its charges: in r²SCAN and HSE06 it is stable at a charge of +4, +3, +2, +1, 0 and −1; in DD-RSH-CAM at +3, +2, +1, 0 and −1. A level counts here however deep it is, and needn't dope the crystal. In DD-RSH-CAM a state at a disputed charge isn't counted, so that difference may not be real. Further charges may be stable in DD-RSH-CAM. Of the levels that can be compared, (+2/+1) differs most: r²SCAN, HSE06 and DD-RSH-CAM put it 67%, 71% and 82% of the way up their gaps, and differ by 15% of the gap. These results aren't independent: they share the structures that were supplied, the hybrids otherwise start from r²SCAN's structures and spins, or from each other's, and try no other charge, and r²SCAN takes HSE06's band edges. At a charge of +6 their spins differ, with a net moment of 0 μB in r²SCAN, 4 μB in HSE06 and 4 μB in DD-RSH-CAM.", "formation_energy_from_the_elements_in_mid_gap": {"about": "The guest comes from its element at 0 K, and any atom that it replaces returns to its own, so no compound limits their chemical potentials. The Fermi level is in the middle of HSE06's gap, and each method has its own lowest charge there. The elements have r²SCAN's structures and magnetic orders in each method, but for weak moments and moves worth under 0.05 eV, and any change that r²SCAN found in a larger supercell is added in each. Unless it's noted otherwise, the r²SCAN and rev-vdW-DF2 values are VASP's, shifted by our DFT code's difference from it on single points in r²SCAN. The HSE06 value comes from the same code and supercells as its levels, with no dispersion forces. The rev-vdW-DF2 value comes from single points in VASP on r²SCAN's structures and spins, at each charge within 0.5 eV of the lowest in r²SCAN. HSE06's and rev-vdW-DF2's formation energies haven't been checked against measurements. HSE06's value rests on elemental Fe, and a hybrid is poorly suited to a magnetic metal.", "r²SCAN": {"program": "VASP, shifted towards our DFT code", "charge": 2, "energy_eV": 3.74}, "HSE06": {"program": "our DFT code", "charge": 2, "energy_eV": 2.92, "by_charge_with_fermi_level_at_valence_band_top_eV": {"+4": -5.3, "+3": -5.29, "+2": -3.37, "+1": 1.11, "0": 6.88, "−1": 12.96}}, "rev-vdW-DF2": {"program": "VASP, shifted towards our DFT code", "charge": 2, "energy_eV": 4.32}, "agreement": {"on_the_sign": "they agree", "spread_eV": 1.4, "spread_as_percent_of_the_mean_size": 38}}, "explaining_quantities": {"about": "These are for the first supercell, and the charges that came out stable, except those whose energy is only an estimate. Each functional relaxes from the last one's structure, and stops once it's predicted to gain under 8 meV more (16 in r²SCAN, after its first step), so distances may be a few hundredths of an Å off its own minimum, or still the last one's. One k-point can split bonds that should be equal, by as much as 6% for a soft centre in a narrow gap, and so a splitting of that size doesn't show a real distortion. A guest's move off its site may be false too. Orbitals are Kohn–Sham ones at the supercell's one k-point, which misses the band edges, and count from that functional's own valence-band top with no correction for the cell's charge, so they aren't transition levels. The nearest atoms needn't all be bonded.", "host_band_edges_on_r²SCAN's_structure_with_the_mean_potentials_aligned": {"r²SCAN": {"valence_band_top_eV": 0.0, "conduction_band_bottom_eV": 5.12}, "HSE06": {"valence_band_top_eV": -0.83, "conduction_band_bottom_eV": 5.42}}, "host_static_permittivity_in_r²SCAN_principal_values": [11.2, 11.2, 11.2], "r²SCAN": {"moments_and_shares": "within VASP's atomic spheres", "by_charge": {"+4": {"is_settled": false, "nearest_atoms_Å": {"O": [1.75, 1.82, 1.88, 1.94, 2.04]}, "largest_move_of_a_host_atom_Å": 1.42, "the_cell's_moment_μB": 4, "moment_on_the_guest_μB": 3.22, "highest_filled_orbital": {"eV": -0.12, "percent_on_the_guest": 15}, "lowest_empty_orbital": {"eV": 1.23, "percent_on_the_guest": 48}}, "+3": {"nearest_atoms_Å": {"O": [1.78, 1.97, 1.98, 1.98]}, "largest_move_of_a_host_atom_Å": 1.35, "the_cell's_moment_μB": 5, "moment_on_the_guest_μB": 3.97, "highest_filled_orbital": {"eV": 0.19, "percent_on_the_guest": 34}, "lowest_empty_orbital": {"eV": 2.01, "percent_on_the_guest": 90}}, "+2": {"nearest_atoms_Å": {"O": [1.82, 2.04, 2.06, 2.1]}, "largest_move_of_a_host_atom_Å": 1.26, "the_cell's_moment_μB": 4, "moment_on_the_guest_μB": 3.47, "highest_filled_orbital": {"eV": 2.37, "percent_on_the_guest": 90}, "lowest_empty_orbital": {"eV": 3.95, "percent_on_the_guest": 83}}, "+1": {"nearest_atoms_Å": {"O": [1.84, 1.95, 2.07, 2.24]}, "largest_move_of_a_host_atom_Å": 0.7, "the_cell's_moment_μB": 3, "moment_on_the_guest_μB": 2.73, "highest_filled_orbital": {"eV": 3.22, "percent_on_the_guest": 86}, "lowest_empty_orbital": {"eV": 4.92, "percent_on_the_guest": 84}}, "0": {"no_atom_moved_in_this_functional": true, "nearest_atoms_Å": {"O": [2.12, 2.12, 2.13, 2.13, 2.13, 2.13], "Y": [2.4, 2.4, 2.4]}, "largest_move_of_a_host_atom_Å": 0.28, "the_cell's_moment_μB": 2, "moment_on_the_guest_μB": 2.31, "highest_filled_orbital": {"eV": 3.9, "percent_on_the_guest": 63}, "lowest_empty_orbital": {"eV": 5.27, "percent_on_the_guest": 6}}, "-1": {"nearest_atoms_Å": {"O": [1.85, 1.88], "Y": [2.22], "Al": [2.29]}, "largest_move_of_a_host_atom_Å": 0.65, "the_cell's_moment_μB": 1, "moment_on_the_guest_μB": 1.22, "highest_filled_orbital": {"eV": 4.58, "percent_on_the_guest": 70}, "lowest_empty_orbital": {"eV": 5.46, "percent_on_the_guest": 2}}}}, "HSE06": {"moments_and_shares": "Hirshfeld's and Voronoi's, in our DFT code", "by_charge": {"+4": {"nearest_atoms_Å": {"O": [1.74, 1.8, 1.87, 1.93, 2.0]}, "largest_move_of_a_host_atom_Å": 1.42, "the_cell's_moment_μB": 4, "moment_on_the_guest_μB": 3.32, "highest_filled_orbital": {"eV": -0.14, "percent_on_the_guest": 1}, "lowest_empty_orbital": {"eV": 2.43, "percent_on_the_guest": 40}}, "+3": {"nearest_atoms_Å": {"O": [1.77, 1.96, 1.97, 1.98]}, "largest_move_of_a_host_atom_Å": 1.35, "the_cell's_moment_μB": 5, "moment_on_the_guest_μB": 4.05, "highest_filled_orbital": {"eV": -0.05, "percent_on_the_guest": 13}, "lowest_empty_orbital": {"eV": 3.83, "percent_on_the_guest": 82}}, "+2": {"nearest_atoms_Å": {"O": [1.82, 2.03, 2.06, 2.09]}, "largest_move_of_a_host_atom_Å": 1.28, "the_cell's_moment_μB": 4, "moment_on_the_guest_μB": 3.49, "highest_filled_orbital": {"eV": 1.78, "percent_on_the_guest": 82}, "lowest_empty_orbital": {"eV": 5.92, "percent_on_the_guest": 61}}, "+1": {"nearest_atoms_Å": {"O": [1.85, 1.95, 2.09, 2.24]}, "largest_move_of_a_host_atom_Å": 0.69, "the_cell's_moment_μB": 3, "moment_on_the_guest_μB": 2.7, "highest_filled_orbital": {"eV": 3.13, "percent_on_the_guest": 75}, "lowest_empty_orbital": {"eV": 6.53, "percent_on_the_guest": 4}}, "0": {"nearest_atoms_Å": {"O": [2.11, 2.12, 2.13, 2.13, 2.13, 2.14], "Y": [2.38, 2.41, 2.41]}, "largest_move_of_a_host_atom_Å": 0.28, "the_cell's_moment_μB": 2, "moment_on_the_guest_μB": 2.31, "highest_filled_orbital": {"eV": 4.43, "percent_on_the_guest": 57}, "lowest_empty_orbital": {"eV": 6.45, "percent_on_the_guest": 3}}, "-1": {"nearest_atoms_Å": {"O": [1.85, 1.87], "Y": [2.21], "Al": [2.28]}, "largest_move_of_a_host_atom_Å": 0.64, "the_cell's_moment_μB": 1, "moment_on_the_guest_μB": 1.24, "highest_filled_orbital": {"eV": 4.68, "percent_on_the_guest": 68}, "lowest_empty_orbital": {"eV": 6.62, "percent_on_the_guest": 1}}}}, "DD-RSH-CAM": {"moments_and_shares": "Hirshfeld's and Voronoi's, in our DFT code", "by_charge": {"+6": {"is_settled": false, "nearest_atoms_Å": {"O": [1.85, 1.87, 1.95, 1.99, 2.23]}, "largest_move_of_a_host_atom_Å": 1.57, "the_cell's_moment_μB": 4, "moment_on_the_guest_μB": 4.34, "highest_filled_orbital": {"eV": -0.15, "percent_on_the_guest": 4}, "lowest_empty_orbital": {"eV": 4.34, "percent_on_the_guest": 0}}, "+4": {"is_settled": false, "nearest_atoms_Å": {"O": [1.82, 1.97, 1.97, 1.97, 2.2]}, "largest_move_of_a_host_atom_Å": 1.37, "the_cell's_moment_μB": 4, "moment_on_the_guest_μB": 4.33, "highest_filled_orbital": {"eV": -0.18, "percent_on_the_guest": 0}, "lowest_empty_orbital": {"eV": 4.39, "percent_on_the_guest": 0}}, "+3": {"nearest_atoms_Å": {"O": [1.79, 1.97, 1.98, 1.98, 2.19]}, "largest_move_of_a_host_atom_Å": 1.35, "the_cell's_moment_μB": 5, "moment_on_the_guest_μB": 4.31, "highest_filled_orbital": {"eV": -0.14, "percent_on_the_guest": 0}, "lowest_empty_orbital": {"eV": 6.95, "percent_on_the_guest": 75}}, "+2": {"nearest_atoms_Å": {"O": [1.86, 2.05, 2.08, 2.1]}, "largest_move_of_a_host_atom_Å": 1.29, "the_cell's_moment_μB": 4, "moment_on_the_guest_μB": 3.64, "highest_filled_orbital": {"eV": 1.31, "percent_on_the_guest": 80}, "lowest_empty_orbital": {"eV": 8.24, "percent_on_the_guest": 5}}, "+1": {"nearest_atoms_Å": {"O": [1.85, 1.95, 2.12, 2.28]}, "largest_move_of_a_host_atom_Å": 0.73, "the_cell's_moment_μB": 3, "moment_on_the_guest_μB": 2.93, "highest_filled_orbital": {"eV": 4.01, "percent_on_the_guest": 67}, "lowest_empty_orbital": {"eV": 8.36, "percent_on_the_guest": 1}}, "0": {"nearest_atoms_Å": {"O": [2.07, 2.08, 2.11, 2.11, 2.17, 2.18], "Y": [2.46, 2.47, 2.48]}, "largest_move_of_a_host_atom_Å": 0.46, "the_cell's_moment_μB": 2, "moment_on_the_guest_μB": 2.83, "highest_filled_orbital": {"eV": 5.5, "percent_on_the_guest": 9}, "lowest_empty_orbital": {"eV": 8.22, "percent_on_the_guest": 2}}, "-1": {"nearest_atoms_Å": {"O": [1.88, 1.88, 2.28], "Al": [2.33]}, "largest_move_of_a_host_atom_Å": 0.73, "the_cell's_moment_μB": 1, "moment_on_the_guest_μB": 2.53, "highest_filled_orbital": {"eV": 6.15, "percent_on_the_guest": 5}, "lowest_empty_orbital": {"eV": 8.4, "percent_on_the_guest": 1}}}}}, "structure": {"host": {"relaxed_in": "r²SCAN", "relaxed_by": "our DFT code", "cell": {"a": 12.01}, "sites": [["Y", "24c", 0.125, 0, 0.25], ["Al", "16a", 0, 0, 0], ["Al", "24d", 0.375, 0, 0.25], ["O", "96h", 0.0307, 0.0504, 0.649]], "starting_structure": "a measured one from the Crystallography Open Database"}, "defect_in_r²SCAN": {"supercell_vectors_Å": [[6.005, 6.005, -6.005], [6.005, 6.005, 6.005], [6.005, -6.005, -6.005]], "the_16_nearest_atoms_from_the_guest_by_charge_Å": {"+4, not settled": [["O", -1.74, 0.21, 0.02], ["O", 0.33, -0.63, -1.67], ["O", 0.19, 0.65, 1.76], ["O", 0.49, -1.82, 0.46], ["O", 1.74, 1.03, -0.24], ["Al", 0.89, 2.12, 0.89], ["O", -0.35, 2.6, -0.25], ["Al", -0.25, -2.33, -1.21], ["Y", 2.56, -1.19, -0.64], ["Al", 0.93, -1.22, 2.49], ["Al", -2.18, 2.01, -0.63], ["Y", 0.92, 2.07, -2.17], ["O", -1.47, 1.56, -2.37], ["O", 2.63, -0.77, 1.77], ["Y", -2.18, 0.39, 2.45], ["O", -1.95, -2.38, -1.3]], "+3": [["O", -1.77, 0.16, 0.09], ["O", 0.64, -1.82, 0.38], ["O", 0.66, -0.57, -1.77], ["O", 0.52, 0.6, 1.82], ["O", -0.14, 2.29, -0.24], ["Al", 1.2, 2.01, 0.88], ["Al", -0.01, -2.21, -1.32], ["O", 2.28, 1.23, -0.27], ["Al", -2.06, 1.94, -0.63], ["Al", 1.11, -1.19, 2.47], ["Y", 2.73, -1.15, -0.63], ["O", -1.34, 1.5, -2.36], ["Y", 1.13, 1.97, -2.19], ["Y", -2.05, 0.36, 2.44], ["O", -1.7, -2.43, -1.32], ["O", -0.7, -1.47, 2.91]], "+2": [["O", -1.8, 0.21, 0.14], ["O", 0.75, -0.55, -1.81], ["O", 0.73, -1.89, 0.37], ["O", 0.54, 0.62, 1.94], ["O", -0.13, 2.41, -0.21], ["Al", 0.0, -2.1, -1.29], ["Al", 1.16, 1.98, 0.92], ["O", 2.29, 1.25, -0.23], ["Al", -2.03, 1.94, -0.59], ["Al", 1.12, -1.16, 2.48], ["Y", 2.74, -1.15, -0.6], ["O", -1.32, 1.5, -2.34], ["Y", 1.12, 1.95, -2.14], ["Y", -2.0, 0.37, 2.44], ["O", -1.67, -2.43, -1.3], ["O", -0.68, -1.48, 2.94]], "+1": [["O", 1.64, -0.81, 0.27], ["O", -0.83, 1.53, 0.87], ["O", -1.72, 0.01, -1.15], ["O", 0.67, 1.48, -1.55], ["Al", 2.04, 0.37, -1.06], ["Y", -1.68, -1.66, 0.65], ["Al", -1.27, 1.99, -0.94], ["O", -0.59, -2.43, -1.24], ["Al", 0.33, 1.93, 2.14], ["Al", -1.16, -1.19, -2.38], ["O", -0.03, -1.77, 2.33], ["Al", 1.85, -1.19, 2.1], ["O", 1.41, 0.63, 2.65], ["Y", 1.83, -2.7, -0.93], ["O", 2.49, -0.83, -2.22], ["O", 3.09, 1.54, -0.32]], "0": [["O", 1.86, -0.28, 0.99], ["O", -1.86, -0.98, 0.29], ["O", 0.28, -1.86, -1.0], ["O", 0.98, 1.87, -0.29], ["O", -0.99, 0.29, -1.86], ["O", -0.29, 1.0, 1.86], ["Y", 0.0, -1.7, 1.7], ["Y", 1.69, 0.0, -1.71], ["Y", -1.69, 1.71, 0.0], ["Al", -1.54, -1.53, -1.54], ["Al", 1.53, 1.54, 1.53], ["Al", 3.0, -1.51, 1.51], ["Al", -3.01, -1.51, 1.51], ["Al", 1.51, -3.0, -1.52], ["Al", -1.51, 1.52, 3.0], ["Al", 1.51, 3.01, -1.51]], "-1": [["O", -1.6, 0.88, -0.32], ["O", 1.15, -1.47, 0.18], ["Y", 1.73, 1.37, -0.17], ["Al", -1.57, -0.39, -1.62], ["Al", -0.1, -1.89, 1.44], ["O", 0.16, 1.77, 1.78], ["O", -1.26, -0.68, 2.14], ["Al", -1.72, 1.23, 1.5], ["O", -0.37, -1.58, -2.33], ["Al", 1.47, -1.87, -1.64], ["O", 2.17, -0.07, -2.02], ["O", 2.69, 0.54, 1.79], ["O", 0.85, 2.43, -2.04], ["O", -2.81, -1.54, -1.04], ["Al", 1.41, 1.12, 2.86], ["Y", -1.52, 2.63, -1.59]]}}}, "notes": {"on all the methods": ["Charges from +6 to −2 were calculated, in a supercell of 80 atoms whose images lie 10.4 Å apart. There, at one mean-value k-point, away from Γ, VASP relaxed 175 defect structures with PBEsol, and then, with r²SCAN, the best at each charge that the defect held. A relaxation stops, often at its first step in the second functional, once it is predicted to gain under 4 meV more in the first or 8 meV in the second (16 after its first step), and that gain is counted. One that runs out of steps may have up to 50 meV left. The size correction (after Kumagai and Oba) uses a static permittivity of 11.2. Of the structures in PBEsol, 84 began from random places, at charges of +5, +4, +3, +2, +1, 0 and −1, and four of these came to no usable end. Where PBEsol left other forms near the best there, the lowest few were relaxed in r²SCAN too. Last, 20 in PBEsol began from the best structure of a nearby charge, which led to a lower state at a charge of −2. That stage, with its finds carried to nearby charges, lowered the first supercell's own state by 0.12 eV at +1 and 0.24 eV at −2. After all that, one more structure was supplied, since other runs of ours suggested a lower state or a further stable charge. At 0 there was one that we had relaxed from HSE06's structure in a first pass. That one was relaxed in r²SCAN in the first supercell and, if it was sound there, in the larger one, which decides. That lowered r²SCAN's own state by 0.40 eV at 0. No such find was supplied at other charges, whose changes in the larger supercell stay as they were.", "But for what was supplied, only its likeliest places and some random ones were calculated, so a lower one may have been missed.", "A guest that takes a host atom's site, and leaves that atom between the others, can count as this defect too, but the search often misses such forms. The values aren't compared with those of the two as separate defects, which may cost less.", "Only the nearest neighbours are listed, so longer bonds may be left out.", "Every value leaves out spin–orbit coupling, which in r²SCAN hardly changes the host's gap.", "The host was relaxed with its symmetry kept. On a coarser k-mesh that both codes took, VASP's gap with the supercell's PAW files differs from our DFT code's in HSE06 by +0.012 eV (+0.2%).", "DD-RSH-CAM's share of exact exchange comes from the electronic permittivity in r²SCAN, and wasn't made self-consistent. Fitted to the screening in the random-phase approximation on r²SCAN's bands, its inverse range is 1.45 Å⁻¹.", "The search can still miss a lower structure. In 91 settled defects of a random sample, twelve further random starting structures at each charge that they held lowered the least energy at some Fermi level by over 0.1 eV in 11, in r²SCAN's first supercell. The median of those falls was 0.4 eV (17% of the gap), and the largest 1.9 eV. Counting unstable charges too, 27 of 424 states fell by over 0.1 eV. This record's values include no such further random structures.", "At a charge of +1 and −2, the search's last stage replaced its earlier state, for a gain of under 0.5 eV. That earlier state could still be the lower in a larger supercell or a hybrid.", "To scale any error here, 0.1 eV is 1.6% of this crystal's gap in HSE06. The tests and other runs of ours that the methods' notes cite mostly used earlier builds of the programs."], "on r²SCAN": ["Aligned by the mean electrostatic potential, HSE06's valence-band top lies 0.83 eV below r²SCAN's, and its conduction-band bottom 0.31 eV above r²SCAN's, whose gap is 5.12 eV with the supercell's settings. Unless it is said below, a deep level stays put while those edges move, so its depth changes by that edge's shift.", "With r²SCAN, VASP also relaxed the states that are stable or nearly so in a larger supercell, of 160 atoms whose images lie 12.0 Å apart, and corrected them likewise. That changed their energies by −0.03 eV at +5, −0.01 eV at +4, −0.06 eV at +3, −0.04 eV at +2, −0.05 eV at +1, −0.07 eV at 0 and −0.09 eV at −1. The results include those changes, while the structures and the relaxation that follows a capture are the first cell's. Any other charge takes the change of the nearest one that was repeated. Counting from the valence-band top, the first cell alone gave (+4/+3) at 0.51 eV; (+3/+2) at 2.15 eV; (+2/+1) at 4.22 eV; (+1/0) at 5.23 eV; (0/−1) at 6.06 eV.", "At a charge of +2, with four unpaired electrons and 89% of the atoms' spin on one Fe, it has 4 O at 1.82 to 2.10 Å, and one Al atom has moved 1.3 Å away from it. At a charge of +1, with three unpaired electrons and 92% of the atoms' spin on one Fe, it has 4 O at 1.84 to 2.24 Å. At a charge of +3, with five unpaired electrons and 82% of the atoms' spin on one Fe, it has 4 O at 1.78 to 1.98 Å, and one Al atom has moved 1.3 Å away from it. At a charge of +4, with four unpaired electrons and 84% of the atoms' spin on one Fe, it has 5 O at 1.75 to 2.04 Å, and one Al atom has moved 1.4 Å away from it. At a charge of 0, with two unpaired electrons and 75% of the atoms' spin on one Fe, it has 6 O at 2.13 Å and 3 Y at 2.40 Å.", "At a charge of −2 it or the atoms near it can rearrange, but the best such structure that was found misses being stable by 0.33 eV where it comes nearest: it has 2 O at 1.85 to 1.96 Å, 1 Al at 2.20 Å and 1 Y at 2.21 Å, and one O atom has moved 0.9 Å away from it.", "At a charge of +3 the defect can capture an electron from the conduction-band bottom, which frees 4.09 eV. The atoms then move, by 1.5 amu^½ Å in mass-weighted distance, and give 1.11 eV to phonons, so the emission peaks at 2.98 eV. Of that relaxation, 0.39 eV is the correction for the cell's size, mostly for the ions' polarisation beyond it. The motion and its forces are only those within the cell. By the forces that set off that motion, the phonons' mean energy is 74 meV, and so the Huang–Rhys factor is 15. That makes the band 0.67 eV wide at half its height in the cold, and 0.71 eV at 300 K. The two states' parabolas cross 2.0 eV up, which is the classical barrier to capture without light. Any error in HSE06's gap passes into these energies. Stiff modes rule the phonons' mean energy, so the Huang–Rhys factor is a lower bound. This isn't the light of a transition within Fe's own d or f shells, which wasn't calculated. The electron is taken from its band's edge, though by this method it first traps itself in this crystal, by perhaps 0.25 eV, which would lower the zero-phonon line by as much. In our tests of an earlier version of this method in GaN, emission peaks were 0.15 to 0.9 eV too low, or 4 to 26% of its gap.", "Where Fe has a partly filled d or f shell, its levels are less sure, since r²SCAN misplaces such a shell. The spin isn't settled, since in the first supercell, with two unpaired electrons the charge of +4 lies only about 0.07 eV higher than with four.", "No formation energy is given at a charge of +6, where the spin that lay lowest in PBEsol had some of its charge in a band, so that the one that was kept may be an excited state.", "With the Fermi level less than 1.56 eV above the valence-band top its energy is below zero, so it would form until it had pushed the Fermi level back.", "At a charge of +5, where it isn't stable, the last carriers may be the band's own, which only so small a cell holds near the defect. The size correction reaches 4.6 eV in the first supercell, so the energy at a charge of +5, +4 and +3 is less sure. The level (+4/+3) lies inside r²SCAN's own valence band, and would leave the gap if it moved with that edge to HSE06's. The level (0/−1) lies inside r²SCAN's own conduction band, and would leave the gap if it moved with that edge to HSE06's. By this method, the last hole at a charge of +4 is bound hardly more deeply, if at all, than one that traps itself in the perfect crystal, which gains 0.66 eV with its self-interaction avoided. So it may belong or pass to the host, and that charge may not be stable. By this method, the last electron at a charge of −1 is bound hardly more deeply, if at all, than one that traps itself in the perfect crystal, which gains perhaps 0.25 eV with its self-interaction avoided. So it may belong or pass to the host, and that charge may not be stable. Its structure at a charge of −1 isn't described here, and may differ by bonds that are broken or made. HSE06 often makes so wide a gap too narrow, by a few tenths of an eV or, in the widest, by over 2 eV, so levels may lie further from one edge or both than is given, and one just inside the true gap may be missed. The edges' error also passes into the formation energies of charged states, and of those with a shallow or localised carrier.", "The chemical potentials rest on energies at 0 K in r²SCAN, by our DFT code, of the elements, the host and any competing phases, each relaxed within its symmetry and searched for lower magnetic states in small cells. Those phases were picked from lists of known and predicted crystals by earlier calculations and learned potentials' estimates, so one may have been missed. Unmeasured cells that seem to be only the host with a little of the guest weren't counted."], "on HSE06": ["Our DFT code then relaxed the perfect cell and 19 of the defect's structures in HSE06, on the same lattice. The perfect cell's atoms moved by up to 0.01 Å, which gained 0.02 eV, and the defect's structures were given the same moves beforehand. The valence-band top and the gap of 6.28 eV are HSE06's by our DFT code for the crystal's own cell, whose atoms were relaxed likewise, but on a k-mesh and with its symmetry kept. That widened the gap by 0.03 eV.", "At each structure's end our DFT code searched for a lower electronic state, with the net spin free. The atoms were held in that search, so it can miss a state that is lower only once they have moved. For the states that count it found none more than 0.03 eV lower.", "At a charge of +6 the defect was also relaxed from the structure and spin that it has in DD-RSH-CAM, which gave the state that counts, whose gain on relaxing is from there. At a charge of +5 the defect was also relaxed from the structure and spin that it has in DD-RSH-CAM, which gave no clearly lower state that it holds tightly. At a charge of +4 the defect was also relaxed from the structure and spin that it has in DD-RSH-CAM, which gave no clearly lower state that it holds tightly. At a charge of −2 the defect was also relaxed from the structure and spin that it has in DD-RSH-CAM, which gave no clearly lower state that it holds tightly. At a charge of 0 the defect was also relaxed from the structure and spin that it has in DD-RSH-CAM, which gave the state that counts, whose gain on relaxing is from there. At a charge of −1 the defect was also relaxed from the structure and spin that it has in DD-RSH-CAM, which gave no clearly lower state that it holds tightly. Last, this hybrid relaxed the defect straight from each supplied structure. At 0 that gave no clearly lower state that is counted.", "With r²SCAN, VASP also relaxed the states that are stable or nearly so in a larger supercell, of 160 atoms whose images lie 12.0 Å apart, and corrected them likewise. That changed their energies by −0.03 eV at +5, −0.01 eV at +4, −0.06 eV at +3, −0.04 eV at +2, −0.05 eV at +1, −0.07 eV at 0 and −0.09 eV at −1. HSE06 wasn't run in that cell, and its energies at those charges are given the same changes. Any other charge takes the change of the nearest one that was repeated.", "As the Fermi level rises through the gap, the defect's charge goes from +4 to +3, then +2, then +1, then 0, then −1. (+4/+3) lies 0.01 eV above the valence-band top and 6.27 eV below the conduction-band bottom. (+3/+2) lies 1.92 eV above the valence-band top and 4.36 eV below the conduction-band bottom. (+2/+1) lies 4.48 eV above the valence-band top and 1.81 eV below the conduction-band bottom. (+1/0) lies 5.77 eV above the valence-band top and 0.52 eV below the conduction-band bottom. (0/−1) lies 6.08 eV above the valence-band top and 0.20 eV below the conduction-band bottom.", "Counting from the valence-band top, the study from r²SCAN's energies, in HSE06's gap of 6.25 eV on r²SCAN's structure, has (+4/+3) at 0.47 eV; (+3/+2) at 2.16 eV; (+2/+1) at 4.21 eV; (+1/0) at 5.20 eV; (0/−1) at 6.04 eV.", "At a charge of +2, with four unpaired electrons and 87% of the atoms' spin on one Fe, it has 4 O at 1.82 to 2.09 Å, and one Al atom has moved 1.3 Å away from it. At a charge of +3, with five unpaired electrons and 81% of the atoms' spin on one Fe, it has 4 O at 1.77 to 1.98 Å, and one Al atom has moved 1.4 Å away from it. At a charge of +1, with three unpaired electrons and 90% of the atoms' spin on one Fe, it has 4 O at 1.85 to 2.24 Å. At a charge of +4, with four unpaired electrons and 83% of the atoms' spin on one Fe, it has 5 O at 1.74 to 2.00 Å, and one Al atom has moved 1.4 Å away from it. At a charge of 0, with two unpaired electrons and 75% of the atoms' spin on one Fe, it has 6 O at 2.13 Å and 3 Y at 2.38 to 2.41 Å.", "At a charge of −2 it can rearrange, but the best such structure that was found misses being stable by 0.64 eV where it comes nearest: it has 2 O at 1.86 to 1.96 Å, 1 Al at 2.18 Å and 1 Y at 2.20 Å, and one O atom has moved 0.9 Å away from it.", "The defect's own relaxation in HSE06 gained 0.22 eV at +6, 0.06 eV at +5, 0.04 eV at +4, 0.03 eV at +3, 0.02 eV at +2, 0.02 eV at +1, 0.16 eV at 0, 0.02 eV at −1 and 0.05 eV at −2.", "At a charge of +3 the defect can capture an electron from the conduction-band bottom, which frees 4.36 eV. The atoms then move, by 1.5 amu^½ Å in mass-weighted distance, and give 1.19 eV to phonons, so the emission peaks at 3.17 eV. Of that relaxation, 0.40 eV is the correction for the cell's size, mostly for the ions' polarisation beyond it. The motion and its forces are only those within the cell. By the forces that set off that motion, the phonons' mean energy is 78 meV, and so the Huang–Rhys factor is 15. That makes the band 0.72 eV wide at half its height in the cold, and 0.75 eV at 300 K. The two states' parabolas cross 2.1 eV up, which is the classical barrier to capture without light. Any error in HSE06's gap passes into these energies. Stiff modes rule the phonons' mean energy, so the Huang–Rhys factor is a lower bound. This isn't the light of a transition within Fe's own d or f shells, which wasn't calculated. This hybrid's light, as it's calculated here, wasn't checked against measurement.", "Where Fe has a partly filled d or f shell, its levels are less sure, since its starting structures and spins come mostly from semilocal functionals, and a hybrid too can misplace such a shell. That near the valence-band top, and at so high a charge, (+4/+3) may not lie in the gap at all, given the error of the correction for the cell's size.", "In the study in r²SCAN, the last hole at a charge of +4 is bound hardly more deeply, if at all, than one that traps itself in the perfect crystal, which gains 0.66 eV with its self-interaction avoided. So it may belong or pass to the host, and that charge may not be stable. In the study in r²SCAN, the last electron at a charge of −1 is bound hardly more deeply, if at all, than one that traps itself in the perfect crystal, which gains perhaps 0.25 eV with its self-interaction avoided. So it may belong or pass to the host, and that charge may not be stable. HSE06 often makes so wide a gap too narrow, by a few tenths of an eV or, in the widest, by over 2 eV, so levels may lie further from one edge or both than is given, and one just inside the true gap may be missed."], "on DD-RSH-CAM": ["Our DFT code then relaxed the perfect cell and 15 of the defect's structures in DD-RSH-CAM, on the same lattice. The perfect cell's atoms moved by up to 0.02 Å, which gained 0.08 eV, and the defect's structures were given the same moves beforehand. The valence-band top and the gap of 8.08 eV are DD-RSH-CAM's by our DFT code for the crystal's own cell, whose atoms were relaxed likewise, but on a k-mesh and with its symmetry kept. That widened the gap by 0.01 eV. DD-RSH-CAM's share of exact exchange falls from 100% at short range to 29% at long range, which is the inverse of the crystal's electronic permittivity, and is half way between at 0.3 Å.", "At a charge of +6, some of the holes are in a bond between the host's own O atoms. In DD-RSH-CAM the lowest such bond that we found in the perfect crystal, calculated likewise, has its own level (+2/0) 1.56 eV above the valence-band top. The defect's state in DD-RSH-CAM lies 1.90 eV higher than it would with such holes in such bonds far away (by that bond's energy in the first supercell), so they are taken as the host's, and that method counts no charge from +6 up. At a charge of +4 the last holes include some on the host's atoms, up to 3.7 Å from the guest. Their level of 0.85 eV is hardly deeper, if at all, than that of a hole in the perfect crystal, which we estimate at 1.41 eV. So that charge isn't counted. Whether a charge more positive than +3 is stable isn't known.", "At each structure's end our DFT code searched for a lower electronic state, with the net spin free. The atoms were held in that search, so it can miss a state that is lower only once they have moved. At a charge of +6 the state that counts is that search's, with four unpaired electrons, and lies 3.42 eV below the state with no net spin from which the search began, which is part of its gain on relaxing. At a charge of +5 the state that counts is that search's, with five unpaired electrons, and lies 0.07 eV below the state with three unpaired electrons from which the search began, which is part of its gain on relaxing. At a charge of +4 the state that counts is that search's, with four unpaired electrons, and lies 2.17 eV below the state with two unpaired electrons from which the search began, which is part of its gain on relaxing. At a charge of 0 the state that counts is that search's, with two unpaired electrons, and lies 1.62 eV below the state with no net spin from which the search began, which is part of its gain on relaxing. At a charge of −2 the state that counts is that search's, with two unpaired electrons, and lies 1.47 eV below the state with no net spin from which the search began, which is part of its gain on relaxing.", "At a charge of 0 the defect was also relaxed from the structure and spin that it has in HSE06, which gave no clearly lower state that it holds tightly. At a charge of −1 the defect was also relaxed from the structure and spin that it has in HSE06, which gave no clearly lower state that it holds tightly. Last, this hybrid relaxed the defect straight from each supplied structure. At 0 that gave no clearly lower state that is counted.", "With r²SCAN, VASP also relaxed the states that are stable or nearly so in a larger supercell, of 160 atoms whose images lie 12.0 Å apart, and corrected them likewise. That changed their energies by −0.03 eV at +5, −0.01 eV at +4, −0.06 eV at +3, −0.04 eV at +2, −0.05 eV at +1, −0.07 eV at 0 and −0.09 eV at −1. DD-RSH-CAM wasn't run in that cell, and its energies at those charges are given the same changes. Any other charge takes the change of the nearest one that was repeated.", "As the Fermi level rises through the gap, the defect's charge seems to go from +6 to +4, then +3, then +2, then +1, then 0, then −1. (+6/+4) isn't settled, and came out 0.64 eV above the valence-band top and 7.44 eV below the conduction-band bottom. It takes more than one electron at once (negative U), and there the charge +5 lies 0.24 eV higher. (+4/+3) isn't settled, and came out 0.85 eV above the valence-band top and 7.23 eV below the conduction-band bottom. (+3/+2) lies 3.45 eV above the valence-band top and 4.63 eV below the conduction-band bottom. (+2/+1) lies 6.65 eV above the valence-band top and 1.43 eV below the conduction-band bottom. (+1/0) lies 7.34 eV above the valence-band top and 0.73 eV below the conduction-band bottom. (0/−1) lies 7.73 eV above the valence-band top and 0.35 eV below the conduction-band bottom.", "Counting from the valence-band top, the study from r²SCAN's energies, in HSE06's gap of 6.3 eV, has (+4/+3) at 0.47 eV; (+3/+2) at 2.16 eV; (+2/+1) at 4.21 eV; (+1/0) at 5.20 eV; (0/−1) at 6.04 eV. That puts (+4/+3) 5.79 eV, (+3/+2) 4.09 eV, (+2/+1) 2.04 eV, (+1/0) 1.05 eV and (0/−1) 0.21 eV below HSE06's conduction-band bottom.", "At a charge of +2, with four unpaired electrons and 91% of the atoms' spin on one Fe, it has 4 O at 1.86 to 2.10 Å, and one Al atom has moved 1.3 Å away from it. At a charge of +3, with five unpaired electrons and 86% of the atoms' spin on one Fe, it has 4 O at 1.79 to 1.98 Å, and one Al atom has moved 1.4 Å away from it. At a charge of +1, with three unpaired electrons and 92% of the atoms' spin on one Fe, it has 3 O at 1.85 to 2.12 Å, and one Y atom has moved 0.7 Å away from it. At a charge of +4, with four unpaired electrons and 74% of the atoms' spin on one Fe, it has 5 O at 1.82 to 2.20 Å, and one Al atom has moved 1.4 Å away from it. At a charge of 0, with two unpaired electrons and 70% of the atoms' spin on one Fe, it has 6 O at 2.07 to 2.18 Å and 3 Y at 2.47 Å.", "The defect's own relaxation in DD-RSH-CAM gained 7.52 eV at +6, 1.95 eV at +5, 2.30 eV at +4, 0.11 eV at +3, 0.10 eV at +2, 0.06 eV at +1, 1.64 eV at 0, 0.80 eV at −1 and 1.85 eV at −2.", "At a charge of +3 the defect can capture an electron from the conduction-band bottom, which frees 4.63 eV. The atoms then move, by 1.8 amu^½ Å in mass-weighted distance, and give 1.29 eV to phonons, so the emission peaks at 3.34 eV. Of that relaxation, 0.40 eV is the correction for the cell's size, mostly for the ions' polarisation beyond it. The motion and its forces are only those within the cell. By the forces that set off that motion, the phonons' mean energy is 79 meV, and so the Huang–Rhys factor is 16. That makes the band 0.75 eV wide at half its height in the cold, and 0.79 eV at 300 K. The two states' parabolas cross 2.2 eV up, which is the classical barrier to capture without light. Any error in DD-RSH-CAM's gap passes into these energies. Stiff modes rule the phonons' mean energy, so the Huang–Rhys factor is a lower bound. This isn't the light of a transition within Fe's own d or f shells, which wasn't calculated. This hybrid's light, as it's calculated here, wasn't checked against measurement.", "Where Fe has a partly filled d or f shell, its levels are less sure, since its starting structures and spins come mostly from semilocal functionals, and a hybrid too can misplace such a shell. At a charge of +6 the correction for the cell's size is 5.9 eV. It takes the charge as a point, and hasn't been tested here at so high a charge, so what rests on that state is less sure than usual.", "In the study in r²SCAN, the last electron at a charge of −1 is bound hardly more deeply, if at all, than one that traps itself in the perfect crystal, which gains perhaps 0.25 eV with its self-interaction avoided. So it may belong or pass to the host, and that charge may not be stable. In our tests on oxides of Zn, Cd or main-group metals, DD-RSH-CAM's gap was usually wider than the measured one, in nine of them by 0.7 eV on average. So this gap may be too wide, and levels may lie nearer one edge or both than is given.", "The search can miss holes that are trapped on separate anions, and the hybrid was given a further start for them only where its notes say so, on one choice of atoms. So a state with several holes may lie lower than any here, by some tenths of an eV or more, which would move or add levels on the valence band's side.", "No charge more positive than +6 was calculated, though it may reach one, so a level may be missing, and the formation energy too high."]}, "run_times": ["HSE06 single point, with a search for lower states, in our DFT code, 2 runs (80 to 81 atoms): 205 to 995 s each on 8 vCPUs (AMD EPYC, Intel Xeon).", "HSE06 relaxation, with a search for lower states, in our DFT code, 20 runs (80 to 81 atoms): 130 to 4,168 s each on 8 vCPUs (AMD EPYC, Intel Xeon).", "HSE06 band edges of the host in our DFT code (80 atoms): 66 s on 16 vCPUs (AMD EPYC).", "HSE06 relaxation of the host's own cell in our DFT code (80 atoms): 94 s on 8 vCPUs (AMD EPYC).", "HSE06 band edges of the host in our DFT code (80 atoms): 434 s on 8 vCPUs (Intel Xeon).", "DD-RSH-CAM single point, with a search for lower states, in our DFT code, 2 runs (80 to 81 atoms): 325 to 1,234 s each on 8 vCPUs (AMD EPYC, Intel Xeon).", "DD-RSH-CAM relaxation, with a search for lower states, in our DFT code, 17 runs (80 to 81 atoms): 237 to 32,419 s each on 8 vCPUs (AMD EPYC, Intel Xeon).", "DD-RSH-CAM band edges of the host in our DFT code (80 atoms): 80 s on 16 vCPUs (AMD EPYC).", "DD-RSH-CAM relaxation of the host's own cell in our DFT code (80 atoms): 570 s on 8 vCPUs (Intel Xeon).", "DD-RSH-CAM band edges of the host in our DFT code (80 atoms): 540 s on 8 vCPUs (Intel Xeon).", "HSE06 single point of a reference in our DFT code (1 atoms): 72 s on 8 vCPUs (AMD EPYC).", "r²SCAN single point, with a search for lower states, in our DFT code, 7 runs (80 to 81 atoms): 51 to 218 s each on 8 vCPUs (AMD EPYC, Intel Xeon).", "r²SCAN single point of a reference in our DFT code (1 atoms): 8 s on 8 vCPUs (AMD EPYC)."]}